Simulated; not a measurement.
{"formula": "Bi2MnF11", "space_group": "C2/c", "property": "magnetic ground state among collinear orders", "method": {"name": "r²SCAN+U (U = 1.7 eV on Mn)", "program": "dft", "known_error": "On oxides and halides with a U in our tests, it told rightly whether a magnet has a net moment or is an antiferromagnet in 158 of 184, missed measured ordered moments by 0.3 μB on average, and gave an order to 10 of 11 that really have none. Its competing phases and elements may have used any of our builds. Put on one zero, their energies agreed within 0.13 meV per atom in nine of ten, but about one magnetic run in fifty ended in another state."}, "notes": ["The moments are spins alone, and a site's is that within a sphere whose radius is about 0.4 of its atom's shortest bond.", "A label such as F3 counts that element's sites, in the structure's order.", "The values with spin–orbit coupling rest on a further run, with no atom moved and the spins started along c. All the others leave it out.", "Moments that are too large can reverse the polarisation's sign, as they do in iron."], "caution": "Some of these results are doubtful; see the notes after them.", "structure": {"cell": {"a": 14.522, "b": 8.127, "c": 8.819, "beta": 127.95}, "sites": [["Bi", "8f", 0.185, 0.0611, 0.2232], ["Mn", "4e", 0, 0.4274, 0.25], ["F", "4a", 0, 0, 0], ["F", "8f", 0.0689, 0.2627, 0.2011], ["F", "8f", 0.0658, 0.4224, 0.705], ["F", "8f", 0.1314, 0.4135, 0.4989], ["F", "8f", 0.1724, 0.0046, 0.9565], ["F", "8f", 0.2443, 0.1983, 0.7844]], "relaxed_in": "r²SCAN+U (U = 1.7 eV on Mn)", "starting_structure": "a calculated one from the Alexandria database"}, "values": {"magnetic_order": "ferromagnetic", "kind_of_order_is_decided_in_this_method": false, "net_moment_μB_per_formula_unit": 3.0, "magnetisation_T": 0.17, "site_moments_μB": {"Mn": 2.43, "F3": 0.04}, "spin_polarisation_at_fermi_level_percent": -1, "with_spin_orbit": {"sizes_of_spin_moments_μB": {"Mn": 2.43}, "net_spin_moment_μB_per_formula_unit": 3.01}, "without_it_on_the_same_k_points": {"sizes_of_spin_moments_μB": {"Mn": 2.43}, "net_spin_moment_μB_per_formula_unit": 3.01}, "list_of_orders": [{"order": "spins opposed in none of the Mn–Mn pairs at 4.56 Å and all at 6.41 Å", "energy_meV_per_magnetic_atom": -0.6}, {"order": "spins opposed in all of the Mn–Mn pairs at 4.56 Å and all at 6.41 Å", "energy_meV_per_magnetic_atom": -0.3}, {"order": "spins opposed in half of the Mn–Mn pairs at 4.56 Å and half at 6.41 Å", "energy_meV_per_magnetic_atom": -0.3}, {"order": "spins opposed in half of the Mn–Mn pairs at 4.56 Å and all at 6.41 Å", "energy_meV_per_magnetic_atom": -0.3}, {"order": "parallel spins", "energy_meV_per_magnetic_atom": 0}]}, "ground_state": {"method": "r²SCAN+U", "program": "dft", "energy_above_hull_meV_per_atom": 34}, "notes_on_the_results": {"notes": ["By their coarse meshes of k-points, the list's energies can be several meV off.", "The polarisation is averaged over about 0.1 eV, and is negative since it favours the minority spin.", "The crystal's relaxation moved far from the starting structure.", "The magnetic order is undecided, since the lowest states are too close to rank with confidence. One of them has opposed spins and no net moment, and the values are for another.", "No state is clearly lower than this one, of those found from 20 collinear starts. The list's distances and energies, per Mn, are from rougher runs with fewer k-points, on the structure relaxed from parallel spins. With the full k-points, and relaxed only where that promised a gain, the best other state lies 0.7 meV per Mn lower. That is so slight that parallel spins are shown by convention. The list leaves out further states, from 0.0 up.", "The electrons with a U may settle in several states, and this is the lowest that a search found in this cell.", "The ground state's Fermi level lies about 1.1 eV below a gap of about 1.7 eV, with 2 holes between them for every 28 atoms.", "The crystal comes out as a metal with its U, which suits insulators: a U favours moments, and an order of charges or orbitals that would open a gap can be missed."]}}